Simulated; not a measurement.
{"formula": "Cd12Ge17B8O58", "space_group": "P-4", "property": "an insulator's quasiparticle gap, with spin–orbit coupling", "method": {"name": "G₀W₀ with spin–orbit coupling, starting from the crystal as relaxed in r²SCAN", "program": "dft", "run_in": "G₀W₀ with spin–orbit coupling", "as_run": ["G₀W₀ from r²SCAN, by the DFT code, on the structure that r²SCAN relaxed in the DFT code, with the screening's full dependence on frequency and without phonons. Each band edge is then moved as spin–orbit coupling moves it in r²SCAN."], "by_quantity": ["band gap, least direct gap: G₀W₀ from r²SCAN, plus r²SCAN's shift by spin–orbit coupling"], "in_general": "One step of many-body perturbation theory corrects the band edges, usually r²SCAN's. With elements beyond Ni, each then moves as spin–orbit coupling moves it in r²SCAN. Excitons and phonons are left out. On 23 heavy-atom crystals it missed measured gaps by 0.2 eV on average and 0.9 at worst, mostly too wide. Beyond those, CsF's was 0.8 too narrow. Copper's filled d levels make gaps about 1 eV too narrow, probably partly because our basis is incomplete. The DFT code calculates the quasiparticle levels, and r²SCAN's with and without the coupling. Our own scripts extrapolate the first in plane waves and k-points, interpolate them onto the crystal's denser bands, and add the coupling's effect.", "caveats": ["No parameter was fitted to measurement, but r²SCAN is G₀W₀'s usual start here because it came nearest to measured gaps in tests, which may have included this crystal."]}, "notes": ["G₀W₀ from r²SCAN, by the DFT code, on the structure that r²SCAN relaxed in the DFT code, with the screening's full dependence on frequency and without phonons. Each band edge is then moved as spin–orbit coupling moves it in r²SCAN."], "caution": "Some of these results are doubtful; see the notes after them.", "values": {"band_gap_by_G₀W₀_plus_r²SCAN's_shift_by_spin–orbit_coupling_in_eV": 4.53, "least_direct_gap_by_G₀W₀_plus_r²SCAN's_shift_by_spin–orbit_coupling_in_eV": 4.71, "excess_of_the_least_direct_gap_over_the_band_gap_by_G₀W₀_plus_r²SCAN's_shift_by_spin–orbit_coupling_in_eV": 0.19}, "structure": {"cell": {"a": 14.967, "c": 4.707}, "sites": [["Cd", "4h", 0.0108, 0.3244, 0.4862], ["Cd", "4h", 0.1067, 0.8536, 0.4889], ["Cd", "4h", 0.2459, 0.6387, 0.4981], ["Ge", "1a", 0, 0, 0], ["Ge", "4h", 0.1042, 0.514, 0.9999], ["Ge", "4h", 0.1916, 0.2832, 0.0001], ["Ge", "4h", 0.2166, 0.4228, 0.4982], ["Ge", "4h", 0.3553, 0.463, 0.9926], ["B", "4h", 0.0272, 0.185, 0.9605], ["B", "4h", 0.1185, 0.708, 0.9735], ["O", "2g", 0, 0.5, 0.1769], ["O", "4h", 0.0219, 0.0952, 0.7983], ["O", "4h", 0.0343, 0.1784, 0.2562], ["O", "4h", 0.0506, 0.7666, 0.848], ["O", "4h", 0.1019, 0.6183, 0.8302], ["O", "4h", 0.1066, 0.2278, 0.8145], ["O", "4h", 0.1128, 0.433, 0.731], ["O", "4h", 0.1216, 0.7068, 0.273], ["O", "4h", 0.1429, 0.3493, 0.2668], ["O", "4h", 0.1859, 0.52, 0.2682], ["O", "4h", 0.2053, 0.7382, 0.835], ["O", "4h", 0.2568, 0.3291, 0.7271], ["O", "4h", 0.2813, 0.5033, 0.7277], ["O", "4h", 0.3127, 0.3943, 0.2622], ["O", "4h", 0.3993, 0.5585, 0.1639]], "relaxed_in": "r²SCAN", "starting_structure": "a measured one from the Crystallography Open Database"}, "notes_on_the_results": {"notes": ["Band gap in G₀W₀, with spin–orbit coupling: 4.53 eV, indirect, from Z to Γ. The least direct gap is 4.71 eV, at Γ. Without the coupling the band gap is 4.53 eV. The steps and the error that follow are of that gap.", "In r²SCAN, G₀W₀'s two edge states lie 2.70 eV apart. With bare exact exchange in place of r²SCAN's exchange and correlation they would lie 12.1 eV apart, so screening takes back 7.6 eV. The quasiparticles' weights Z are 0.79 at the top and 0.85 at the bottom.", "Convergence: 6 k-points, with the screening and the empty bands cut off at 100 eV, give an unconverged 4.16 eV. Extrapolating the mesh, from 4 and 6 points, changes that by −0.02 eV. Extrapolating the basis, by runs with harder PAW files and cutoffs of up to 260 eV on a coarser mesh, and by a remainder that is fitted to higher cutoffs in small cells, changes it by +0.39 eV. An edge lies between the mesh's points, where the correction is interpolated. The numerical error is about ±0.07 eV, mostly from the basis."], "on_the_method": {"caveats": ["An edge lies between the mesh's points, where the correction is interpolated. The numerical error is about ±0.07 eV, mostly from the basis."], "uncertainty_of_the_calculation": {"band gap": "0.07 eV"}}}, "run_times": {"this_calculation": ["G₀W₀@r²SCAN quasiparticle energies with their ground state, 5 runs (95 atoms): from 2.3 min (2 k-points, 3,001 bands, 105 eV screening cutoff) to 39 min (2 k-points, 10,463 bands, 260 eV screening cutoff) on 60 vCPUs (AMD EPYC), summing to 59 min.", "G₀W₀@r²SCAN quasiparticle energies with their ground state (95 atoms, 2 k-points, 2,819 bands, 100 eV screening cutoff): 2.9 min on 16 vCPUs (Intel Xeon).", "r²SCAN single point with band energies, 2 runs (95 atoms, 12 k-points): 40 s (bands at 3 k-points) and 51 s (bands at 1 k-point) on 16 vCPUs.", "r²SCAN+SOC single point with band energies (95 atoms, 12 k-points, with a search for the band edges over many further k-points): 7.0 min on 16 vCPUs (AMD EPYC).", "Together these used 62 vCPU-hours."]}}